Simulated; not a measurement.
{"step": "CH3C(C)CH* → CH3CC* + CH*", "face": "W(110)", "about": "Part of a network of reactions for the thermal atomic layer deposition of W on itself. The slab was cut from the crystal at rev-vdW-DF2's lattice (a = 3.172 Å), and is 6.7 Å thick, with its lowest 50% of atoms held. In rev-vdW-DF2's tests of this slab with Cl, CO and an adatom, a finer k-mesh than the energies' moved an energy of adsorption by up to 0.04 eV (2.1%), a wider cell (where the site was the same) by 0.010 eV (0.5%), and more held layers by 0.02 eV (0.8%), where the percentages are of those energies' mean size.", "method": "Plane-wave PAW DFT in our DFT code. rev-vdW-DF2 made the structures and vibrations, from starts that learned potentials proposed, and r²SCAN+rVV10, optB88-vdW and RPBE are single points on those structures. optB88-vdW is close kin to rev-vdW-DF2, so their agreement shows little, and RPBE has no dispersion, so it binds large fragments too weakly. A star marks what is adsorbed. Each fragment is alone in its cell on a clean face, where a film that grows is crowded and rough. Energies are electronic, with no zero-point energy unless they say so. The slab is W64, with its lowest 32 atoms held, in a cell of 1.14 nm² by 25 Å, with a dipole correction. Its k-mesh is 3×3 for structures and 3×3 for energies, which are extrapolated from a Gaussian smearing of 0.2 eV. Each energy had a search for lower electronic states. rev-vdW-DF2's also tested for a magnet, and the other methods have spin only where it found one. Wavenumbers are with the slab held still, so by the reduced mass the stretch of a bond to one of its atoms is too low, by up to about half where that atom is much the lighter. Reactants and products are each at their lowest found, and apart, from runs that aren't among those timed here. Atoms count as bonded within 1.22 times the sum of their covalent radii plus 0.1 Å, and hollows of different stacking aren't told apart.", "search": "The learned potential PET-MAD began 18 scans and 40 guesses with the bonds half made, and refined the lowest, which it also tried at 24 other places. Another learned potential climbed from 32 copies of the lowest tops. DFT tried 2 of the lowest paths, and a lower one may exist. Moves between sites and conformers are taken to be faster than the step. One calculator jumped between all these structures, which is the likely cause of any warning on its trajectory's energy.", "known_errors": ["Against 15 barriers of small molecules on Ru, Rh, Ir and NiAl, derived from measurements (three are those of functionals that match molecular beams, one of them RPBE), the mean absolute error was 0.41 eV (46% of the mean size) in rev-vdW-DF2, 0.50 (55%) in r²SCAN+rVV10, 0.35 (39%) in optB88-vdW and 0.16 (18%) in RPBE. On average rev-vdW-DF2 put the 7 from the gas 0.56 eV (77%) too low, the 5 splittings on the surface 0.29 eV (31%) too low and the 3 recombinations 0.28 eV (22%) too high. In rev-vdW-DF2, 29 differences between them of over 0.2 eV (0.87 on average) were 58% off, and 86% had the right sign. So rev-vdW-DF2 missed our pass mark (0.2 eV and 25%, with differences under 50% off and 85% right in sign). RPBE met it. Trends between faces are barely tested. No measured case had a halogen, a precursor or a large ligand, or was on Mo or a silicide.", "A random 162 steps were searched again on PET-MAD alone, about three times as hard and from another seed. In rev-vdW-DF2 its top was over 0.1 eV lower (about 14% of a typical barrier) in 24, and that much higher in 11. Only 10 of the lower ones were converged saddles that lead to the products, and those were at most 0.5 eV lower.", "As a test of the program alone, VASP made r²SCAN+rVV10 single points on the same structures for 1099 steps of smaller fragments without spin. Its barriers differed from our DFT code's by a mean 0.004 eV (0.6% of their mean size), and by at most 0.03."], "outcome": "The top is a saddle that was converged on DFT's forces, with a negative curvature along its mode. DFT relaxations from its two sides gave the structures before and after it. Those could stop at 0.05 eV/Å, so either may be a shelf and no true minimum.", "top_above_the_reactants_eV": {"rev-vdW-DF2": 0.39, "r²SCAN+rVV10": 0.39, "optB88-vdW": 0.42, "RPBE": 0.49, "range": "0.10 eV, 24% of their mean size (0.03 eV without RPBE)"}, "reaction_energy_eV": {"rev-vdW-DF2": -1.24, "r²SCAN+rVV10": -1.44, "optB88-vdW": -1.21, "RPBE": -1.23, "range": "0.23 eV, 18% of their mean size (0.23 eV without RPBE)", "signs": "agree"}, "rates": {"about": "By transition-state theory, at kT/h over the highest in free energy of the top and the two sides, with no tunnelling, diffusion or count of equivalent paths. Where two fragments meet, a constant is per site, and is to be multiplied by both coverages. The adsorbate's atoms vibrate harmonically on a rigid slab, with imaginary modes and those under 50 cm⁻¹ raised to that, which understates the entropy of what is loosely bound.", "°C": [200, 300, 400], "forward": {"rev-vdW-DF2_zero_point_change_to_the_top_eV": -0.05, "rev-vdW-DF2_prefactor_over_the_top_at_300_°C_per_s": "2.5e+12", "log10_rate_constant_per_s": {"rev-vdW-DF2": [8.7, 9.4, 9.9], "r²SCAN+rVV10": [8.7, 9.4, 9.9], "optB88-vdW": [8.4, 9.1, 9.7], "RPBE": [7.7, 8.6, 9.2], "range": [1.0, 0.8, 0.7], "range_without_RPBE": [0.3, 0.3, 0.2]}}, "backward": {"rev-vdW-DF2_zero_point_change_to_the_top_eV": 0.0, "rev-vdW-DF2_prefactor_over_the_top_at_300_°C_per_s": "4.1e+12", "log10_rate_constant_per_s": {"rev-vdW-DF2": [-4.7, -1.7, 0.5], "r²SCAN+rVV10": [-6.9, -3.5, -1.1], "optB88-vdW": [-4.8, -1.7, 0.4], "RPBE": [-5.7, -2.5, -0.2], "range": [2.2, 1.8, 1.6], "range_without_RPBE": [2.2, 1.8, 1.6]}}}, "in_rev-vdW-DF2": {"apart": {"CH3C(C)CH*": "C to 3 W (×2); C to 2 W", "CH*": "C to 4 W", "CH3CC*": "C to 3 W (×2)"}, "along_the_path": {"before": {"eV_against_the_top_on_the_structures_mesh": -0.12, "parting_C2–C3_Å": 1.54, "bonded": "C to 3 W (×3)"}, "top": {"eV_against_the_top_on_the_structures_mesh": 0.0, "parting_C2–C3_Å": 1.84, "bonded": "C to 3 W (×3)"}, "after": {"eV_against_the_top_on_the_structures_mesh": -1.05, "parting_C2–C3_Å": 2.96, "bonded": "C to 3 W (×3)"}}, "at_the_top": {"bonds_to_the_slab_Å": {"C1–W(s)": [2.03, 2.16, 2.17], "C2–W(s)": [2.33, 2.4, 2.52], "C3–W(s)": [2.13, 2.21, 2.28]}, "own_bonds_Å": {"C1–C2": 1.44, "C2–C3": 1.84, "C3–H4": 1.1, "C2–C5": 1.52, "C5–H6": 1.1, "C5–H7": 1.1, "C5–H8": 1.1}, "bader_charge_e": -1.95, "bader_charges_e": {"C1": -0.94, "C2": -0.31, "C3": -0.88, "H4": 0.08, "C5": 0.04, "H6": 0.02, "H7": 0.01, "H8": 0.02}, "work_function_eV": {"clean": 5.02, "with_it": 4.61}, "d_band_centre_of_the_bonded_atoms_when_clean_eV": 0.0, "largest_move_of_a_slab_atom_Å": 0.11, "wavenumbers_cm-1": "363i 133 183 210 299 319 375 415 489 573 612 699 894 905 1003 1028 1205 1345 1421 1423 2925 2995 3016 3019", "structure_Å": "C1 0.00 0.00 1.32; C2 1.15 -0.76 1.74; C3 1.14 -2.56 1.40; H4 1.18 -2.93 2.44; C5 1.67 -0.62 3.16; H6 1.84 0.44 3.38; H7 2.61 -1.17 3.30; H8 0.92 -0.99 3.89; W(s) -0.44 -1.68 0.03; W(s) -1.30 0.97 0.10; W(s) 1.50 0.90 0.05; W(s) 2.50 -1.62 0.05; W(s) 0.56 -4.21 0.05"}}, "run_times": ["a search for a fragment's poses with the learned potential PET-MAD (72 atoms): 401 s on 16 vCPUs (Intel Xeon).", "a search for a step's saddles with the learned potential PET-MAD (72 atoms): 240 s on 16 vCPUs (AMD EPYC).", "rev-vdW-DF2 search for a saddle and its ends in our DFT code, with the learned potential PET-MAD choosing the steps (72 atoms): 1,363 s on 16 vCPUs (AMD EPYC).", "rev-vdW-DF2 relaxation of a slab in our DFT code (64 atoms): 78 s on 16 vCPUs (Intel Xeon).", "rev-vdW-DF2 single point on a slab in our DFT code, with a search for lower electronic states, 3 runs (64 to 72 atoms): 122 to 402 s each on 16 vCPUs (AMD EPYC, Intel Xeon).", "r²SCAN+rVV10 single point on a slab in our DFT code, with a search for lower electronic states, 2 runs (64 to 72 atoms): 151 to 253 s each on 16 vCPUs (AMD EPYC).", "optB88-vdW single point on a slab in our DFT code, with a search for lower electronic states, 2 runs (64 to 72 atoms): 45 to 59 s each on 16 vCPUs (AMD EPYC).", "RPBE single point on a slab in our DFT code, with a search for lower electronic states, 2 runs (64 to 72 atoms): 29 to 78 s each on 16 vCPUs (AMD EPYC).", "searches for saddles and their ends with a learned potential, and not DFT (72 atoms): 31 s on one shared H100.", "rev-vdW-DF2 force constants of an adsorbate by finite differences in our DFT code, 2 runs (72 atoms): 1,095 to 1,350 s each on 16 vCPUs (AMD EPYC)."]}